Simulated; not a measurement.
{"formula": "Na2Te", "space_group": "Fm-3m", "property": "relaxed structure and ground state", "method": {"name": "r²SCAN", "program": "dft", "spin_orbit_shift_from": {"band gap": "r²SCAN+SOC", "formation energy": "r²SCAN+SOC"}, "in_general": "The crystal is relaxed with density functional theory in a plane-wave PAW code, using r²SCAN, a meta-GGA functional, with spin. DFT starts from a learned potential's guess (PET-MAD or PET-OMat) where that lies near the starting structure, and from the starting structure too where the guess goes far. A few collinear magnetic orders are tried wherever a moment survives, and the relaxation keeps the starting symmetry unless such an order lowers it. All this is at 0 K, for perfectly ordered crystals, without zero-point energy, spin–orbit coupling, a Hubbard U or long-range dispersion forces."}, "structure": {"cell": {"a": 7.279}, "sites": [["Na", "8c", 0.25, 0.25, 0.25], ["Te", "4a", 0, 0, 0]], "relaxed_in": "r²SCAN", "starting_structure": "a measured one from the Crystallography Open Database", "before_relaxation": {"space_group": "Fm-3m", "cell": {"a": 7.331}, "sites": [["Na", "8c", 0.25, 0.25, 0.25], ["Te", "4a", 0, 0, 0]]}}, "values": {"volume_Å3_per_atom": 32.14, "density_g_per_cm3": 2.99, "formation_energy_eV_per_atom": -1.128, "cohesive_energy_eV_per_atom": 2.6, "band_gap_eV": 2.67, "least_direct_gap_eV": 2.67, "formation_energy_with_spin_orbit_eV_per_atom": -1.122, "band_gap_with_spin_orbit_eV": 2.43, "magnetic_order": "none"}, "measured": ["Measured at an unlisted temperature: a = 7.331 Å (Klemm et al., Zeitschrift für anorganische und allgemeine Chemie 241, 281, 1939; COD 1538741). Cells that old were often given in kX units, and so may be 0.2% too short. The relaxed volume is 2.1% smaller."], "notes_on_the_results": {"notes": ["Relaxed Na₂Te: space group Fm-3m, 3 atoms in the primitive cell, 32.14 Å³ per atom, 2.99 g/cm³", "Neighbours: Na has 4 Te at 3.15 Å [NaTe₄ tetrahedron]. Te has 8 Na at 3.15 Å [TeNa₈ cube]. The shortest Na–Na distance is 3.64 Å.", "Formation energy: −1.128 eV per atom, from bcc Na (space group Im-3m) and trigonal Te (space group P3_121).", "Magnetism: no moments survive from a start with parallel spins.", "Band gap (r²SCAN): 2.67 eV, direct, at Γ.", "Band gap in r²SCAN, with spin–orbit coupling: 2.43 eV, against 2.67 eV without it. With it the gap is direct, or nearly so.", "In r²SCAN the coupling raises the formation energy by 0.006 eV per atom, to −1.122."]}, "run_times": {"this_calculation": ["The learned potential PET-MAD, first guess at the structure, which DFT may not use (3 atoms): 10 s on 4 vCPUs (AMD EPYC).", "r²SCAN single point, 3 runs (3 atoms): from 1 s (4×4×4 k-mesh) to 3 s (7×7×7 k-mesh) on 4 vCPUs (AMD EPYC), summing to 7 s.", "r²SCAN relaxation (3 atoms, 5×5×5 k-mesh, 4 steps): 3 s on 4 vCPUs (AMD EPYC).", "r²SCAN single point with band energies, 2 runs (3 atoms, 5×5×5 k-mesh): 1 s (bands at 2 k-points) and 2 s (bands at 29 k-points) on 4 vCPUs (AMD EPYC).", "r²SCAN+SOC single point with band energies, 2 runs (3 atoms, 4×4×4 k-mesh): 4 s (bands at 7 k-points) and 6 s (with a search for the band edges over many further k-points) on 4 vCPUs (AMD EPYC).", "Together these used 2.2 vCPU-minutes."]}}